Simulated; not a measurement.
{"material": "amorphous SiO₂/largely crystalline HfO₂ with an oxide layer of 50% Ca and 50% Sc", "family": "dipole layers between amorphous silica and largely crystalline hafnia", "design": {"dopant": "Sc", "codopant": "Ca", "share": 50}, "added_cations_1e14_per_cm2": {"Ca": 3.63, "Sc": 3.63}, "method": "Learned potentials made this structure. NEP89 quenched the two films, and PET-MAD relaxed them, and then, with every mass set to 25 u, melted the middle of the stack at 5000 K, held it at 3200 K for 4.5 ps, cooled it to 1400 K in 9 ps and then to 100 K, and relaxed it. r²SCAN at 500 eV (PAW, Γ point, dipole correction) then relaxed it for up to 12 steps, towards 0.12 eV/Å. Atoms tagged 0 stayed where the potentials put them, and those tagged 2 moved as one body. The undoped stacks' and crystalline oxides' values were calculated beforehand in the DFT code, with the same PAW files. A threshold shift is the vacuum step of a blank, which is the same stack with a layer of HfO₂, less this stack's.", "check_against_measurements": "This method missed its check: for six elements, differences between mean shifts were 0.32 V off, where 0.25 was allowed and predicting no change gives 0.44. That supports a large change's direction, and not its size. The other quantities are unchecked. No measured shift was compared for Ca. Measured with Sc alone, in other stacks: −0.05 V for a whole film of its oxide, with fixed charge taken out (Adachi et al., ECS Transactions 11(4), 157, 2007).", "limits": "There is no silicon channel, gate metal or fixed charge, and the layer was put at the interface by hand. The potentials have no explicit long-range electrostatics. PET-MAD's energies favour large dipoles more than r²SCAN's do, so it probably exaggerates differences between layers. The slab's free faces can set its gap. The melt's height is fixed by an assumed volume for each oxide, which the added thickness mostly repeats.", "note": "This is one small glass. Its step scatters from glass to glass by 0.6 to 1.2 V, depending on the layer, so only the mean of many is a prediction. A state's shares are as the DFT code divides it among the atoms, and another division would give other shares.", "zero_of_the_shifts": "The blank only adds HfO₂ to HfO₂, which should shift nothing, yet its vacuum step lies 0.26 ± 0.05 V from that of the stack with no layer, for an unknown cause. So the zero of these shifts is unsure by about that much, and those from the blank were mostly more negative than the measured ones.", "threshold_shift_of_all_cells_V": {"mean": -0.496, "standard_error": 0.076, "cells": 128, "mean_from_the_stack_with_no_layer": -0.231}, "r2SCAN": {"vacuum_step_hafnia_less_silica_eV": -1.894, "slab_gap_eV": 3.858, "highest_filled_state_shares": {"O": 0.95, "Si": 0.03, "Hf": 0.0, "Sc": 0.01, "Ca": 0.01}, "lowest_empty_state_shares": {"O": 0.39, "Si": 0.0, "Hf": 0.61, "Sc": 0.0, "Ca": 0.0}, "threshold_shift_V": 0.664, "largest_force_left_eV_per_angstrom": 0.385, "dopants": {"Ca": {"effective_coordination_number": 4.3, "oxygen_bond_angstrom": 2.283, "share_of_its_oxygens_on_Si": 0.4, "share_of_its_oxygens_on_Hf": 0.6}, "Sc": {"effective_coordination_number": 4.82, "oxygen_bond_angstrom": 2.067, "share_of_its_oxygens_on_Si": 0.39, "share_of_its_oxygens_on_Hf": 0.61}}, "Si_O_Si_bridges": 42, "oxygens_on_one_Si": 12, "O_O_bonds": 0}, "structure_from_the_learned_potentials": {"cell_angstrom": [10.5, 10.5, 29.0], "elements": "O Si O O Si Si O O O O O Si O Si O Si O O Si O O O O Si Si O Si O Si O Si O O O Si Si O O Si O O O Si O Si O Si Si Si O O O Si Si O O O Si O O O O O O O Si O O O O O O O O O Hf Hf O O O O O O O O Hf O O O O O O O Hf O O O O O O Hf Hf O O O O Hf O Hf Hf O O O Hf Hf O O O O Hf O O O Hf O Hf O O O Hf Hf Hf O Hf O Hf O Hf Hf Hf Hf O O Hf Sc O O Ca Ca O Sc O Ca O O Sc O O O O Ca Sc", "tags": "100000110010011000101101101111001010101110010001001100001110001000001010212211122222122112221212211112211111122111121221112122222222221111221111111111111111111111", "positions_angstrom": [[8.418, 9.574, 9.934], [5.124, 1.172, 6.514], [5.323, 3.706, 8.852], [8.865, 1.651, 6.217], [7.66, 2.62, 6.736], [10.136, 1.412, 7.187], [7.012, 6.41, 12.071], [3.561, 0.344, 10.869], [8.237, 4.099, 6.483], [4.528, 6.225, 8.858], [9.906, 9.415, 11.967], [8.641, 9.618, 8.344], [7.549, 8.554, 5.492], [3.687, 1.04, 12.352], [3.202, 2.589, 12.198], [0.167, 6.698, 8.878], [8.772, 8.165, 7.642], [3.753, 8.69, 9.319], [2.85, 9.96, 9.712], [9.89, 0.076, 8.065], [9.745, 1.246, 10.522], [5.266, 1.153, 12.819], [0.75, 8.021, 8.082], [5.114, 8.271, 14.435], [8.954, 0.016, 11.149], [2.434, 0.303, 8.378], [5.81, 7.349, 11.684], [5.619, 8.498, 12.906], [2.332, 3.636, 11.298], [3.289, 4.319, 10.195], [5.025, 7.752, 8.903], [9.002, 6.321, 5.674], [6.28, 2.007, 10.618], [10.246, 2.674, 8.216], [7.989, 3.613, 14.387], [6.013, 2.256, 9.049], [7.077, 4.163, 15.654], [3.163, 4.462, 7.455], [10.179, 2.719, 9.905], [1.854, 4.79, 12.321], [7.806, 0.544, 12.162], [3.552, 1.296, 6.134], [1.809, 5.321, 7.152], [1.281, 7.747, 12.516], [9.44, 5.14, 6.702], [1.423, 5.681, 8.705], [2.34, 0.419, 6.768], [0.557, 8.455, 11.27], [8.935, 7.883, 6.033], [7.305, 10.165, 7.619], [1.477, 9.37, 10.36], [7.172, 2.968, 13.105], [4.047, 4.688, 8.847], [1.264, 8.144, 6.533], [5.156, 1.198, 8.152], [0.493, 4.634, 6.432], [6.053, 7.957, 10.145], [6.645, 1.698, 12.178], [1.205, 2.843, 10.47], [9.471, 5.82, 8.179], [0.996, 1.225, 6.362], [10.416, 8.448, 5.629], [3.918, 7.071, 14.376], [2.024, 6.709, 6.286], [6.22, 2.295, 6.024], [6.49, 9.203, 6.571], [7.465, 2.416, 8.34], [5.609, 8.139, 7.427], [10.341, 7.207, 10.397], [2.268, 9.375, 6.245], [9.255, 3.862, 10.449], [5.518, 10.246, 5.836], [4.318, 4.946, 23.458], [9.775, 5.779, 17.146], [6.803, 10.195, 21.69], [8.278, 3.196, 23.077], [10.103, 1.378, 16.084], [5.464, 8.381, 19.843], [4.457, 9.481, 15.272], [1.553, 3.192, 21.691], [4.32, 8.444, 23.454], [6.8, 3.196, 21.694], [9.525, 3.204, 21.49], [4.321, 1.445, 23.455], [9.007, 7.909, 15.459], [5.688, 4.946, 21.985], [4.278, 10.197, 21.497], [2.875, 10.282, 17.816], [1.902, 5.083, 15.973], [1.553, 6.692, 21.694], [1.878, 1.44, 23.505], [9.573, 1.448, 23.443], [0.029, 2.899, 17.671], [0.439, 4.943, 21.976], [8.475, 0.818, 17.199], [7.132, 8.447, 23.506], [1.878, 4.94, 23.506], [9.076, 2.523, 14.884], [2.901, 8.607, 19.718], [5.765, 10.303, 17.885], [1.694, 1.523, 18.316], [0.442, 8.441, 21.974], [4.274, 6.698, 21.499], [5.212, 2.736, 17.648], [8.047, 8.825, 18.583], [8.183, 1.296, 19.733], [6.862, 1.538, 18.203], [4.482, 5.177, 16.679], [6.377, 8.382, 17.381], [0.443, 1.442, 21.973], [7.133, 1.444, 23.504], [4.515, 7.669, 17.623], [7.659, 3.509, 18.503], [9.334, 10.176, 19.226], [4.212, 3.091, 19.402], [1.878, 8.444, 23.505], [5.54, 1.464, 19.874], [6.802, 6.695, 21.695], [1.555, 10.193, 21.688], [0.968, 4.895, 17.702], [7.187, 6.442, 17.584], [2.524, 3.505, 18.373], [9.571, 4.948, 23.45], [9.378, 3.052, 19.416], [9.573, 8.444, 23.446], [8.279, 6.694, 23.078], [4.273, 3.201, 21.5], [9.526, 6.696, 21.489], [7.131, 4.945, 23.508], [3.024, 3.191, 23.084], [8.279, 10.194, 23.075], [5.69, 1.445, 21.983], [9.529, 10.196, 21.489], [3.025, 10.192, 23.081], [0.098, 8.508, 19.651], [8.344, 6.219, 15.771], [3.085, 1.383, 19.736], [4.011, 6.904, 19.411], [3.025, 6.691, 23.084], [5.691, 8.446, 21.983], [4.287, 10.167, 19.358], [5.038, 5.008, 19.623], [10.48, 4.799, 19.692], [1.576, 8.684, 18.158], [3.209, 6.638, 16.232], [0.337, 10.4, 17.826], [8.76, 5.039, 14.08], [0.084, 8.615, 14.281], [3.439, 3.401, 15.895], [2.854, 0.338, 13.522], [2.838, 6.444, 12.699], [1.825, 8.347, 16.175], [8.892, 5.489, 11.752], [1.915, 1.706, 16.279], [6.35, 7.744, 15.436], [6.179, 4.643, 17.412], [2.168, 6.534, 18.329], [0.255, 1.489, 19.85], [4.326, 6.68, 11.6], [0.437, 0.067, 14.978], [8.96, 6.76, 19.204], [2.573, 10.321, 15.409]]}, "structure_after_r2SCAN": {"cell_angstrom": [10.5, 10.5, 29.0], "elements": "O Si O O Si Si O O O O O Si O Si O Si O O Si O O O O Si Si O Si O Si O Si O O O Si Si O O Si O O O Si O Si O Si Si Si O O O Si Si O O O Si O O O O O O O Si O O O O O O O O O Hf Hf O O O O O O O O Hf O O O O O O O Hf O O O O O O Hf Hf O O O O Hf O Hf Hf O O O Hf Hf O O O O Hf O O O Hf O Hf O O O Hf Hf Hf O Hf O Hf O Hf Hf Hf Hf O O Hf Sc O O Ca Ca O Sc O Ca O O Sc O O O O Ca Sc", "tags": "100000110010011000101101101111001010101110010001001100001110001000001010212211122222122112221212211112211111122111121221112122222222221111221111111111111111111111", "positions_angstrom": [[8.411, 9.525, 9.92], [5.124, 1.172, 6.514], [5.323, 3.706, 8.852], [8.865, 1.651, 6.217], [7.66, 2.62, 6.736], [10.136, 1.412, 7.187], [7.391, 6.871, 12.188], [3.487, 0.281, 10.902], [8.237, 4.099, 6.483], [4.528, 6.225, 8.858], [9.921, 9.329, 11.927], [8.641, 9.618, 8.344], [7.549, 8.554, 5.492], [3.687, 1.006, 12.341], [3.344, 2.602, 12.121], [0.167, 6.698, 8.878], [8.772, 8.165, 7.642], [3.753, 8.69, 9.319], [2.817, 9.942, 9.694], [9.89, 0.076, 8.065], [9.725, 1.197, 10.54], [5.257, 0.96, 12.795], [0.75, 8.021, 8.082], [4.742, 7.984, 14.265], [8.965, -0.072, 11.145], [2.434, 0.303, 8.378], [5.955, 7.315, 11.68], [5.28, 8.385, 12.781], [2.338, 3.559, 11.253], [3.216, 4.402, 10.189], [5.025, 7.752, 8.903], [9.002, 6.321, 5.674], [6.202, 1.819, 10.557], [10.246, 2.674, 8.216], [7.856, 3.393, 14.15], [6.013, 2.256, 9.049], [6.818, 3.856, 15.319], [3.163, 4.462, 7.455], [10.213, 2.638, 9.898], [1.834, 4.643, 12.344], [7.777, 0.395, 12.138], [3.552, 1.296, 6.134], [1.809, 5.321, 7.152], [1.397, 7.663, 12.397], [9.44, 5.14, 6.702], [1.423, 5.681, 8.705], [2.34, 0.419, 6.768], [0.587, 8.413, 11.243], [8.935, 7.883, 6.033], [7.305, 10.165, 7.619], [1.434, 9.35, 10.29], [7.079, 2.896, 12.802], [4.047, 4.688, 8.847], [1.264, 8.144, 6.533], [5.156, 1.198, 8.152], [0.493, 4.634, 6.432], [6.052, 7.941, 10.141], [6.599, 1.519, 12.09], [1.268, 2.686, 10.443], [9.471, 5.82, 8.179], [0.996, 1.225, 6.362], [10.416, 8.448, 5.629], [3.639, 6.736, 14.081], [2.024, 6.709, 6.286], [6.22, 2.295, 6.024], [6.49, 9.203, 6.571], [7.465, 2.416, 8.34], [5.609, 8.139, 7.427], [10.339, 7.169, 10.391], [2.268, 9.375, 6.245], [9.362, 3.825, 10.448], [5.518, 10.246, 5.836], [3.714, 4.392, 23.037], [9.223, 5.287, 16.853], [6.199, 9.64, 21.269], [7.674, 2.641, 22.656], [9.608, 0.801, 15.69], [4.854, 7.818, 19.381], [3.958, 9.137, 15.019], [0.949, 2.637, 21.27], [3.716, 7.889, 23.033], [6.196, 2.642, 21.274], [8.921, 2.649, 21.069], [3.717, 0.89, 23.034], [8.723, 7.588, 15.527], [5.084, 4.392, 21.564], [3.674, 9.643, 21.076], [2.282, 9.797, 17.375], [1.266, 4.564, 15.557], [0.949, 6.137, 21.272], [1.274, 0.885, 23.084], [8.969, 0.893, 23.022], [-0.573, 2.36, 17.297], [-0.165, 4.388, 21.555], [7.887, 0.329, 16.736], [6.528, 7.892, 23.085], [1.273, 4.385, 23.085], [8.871, 2.215, 14.556], [2.316, 8.09, 19.23], [5.161, 9.76, 17.526], [1.103, 1.05, 17.95], [-0.162, 7.887, 21.553], [3.67, 6.143, 21.078], [4.673, 2.232, 17.261], [7.455, 8.295, 18.392], [7.594, 0.758, 19.309], [6.284, 1.01, 17.78], [3.946, 4.436, 15.83], [5.81, 7.824, 17.286], [-0.161, 0.887, 21.552], [6.529, 0.89, 23.084], [4.011, 6.838, 17.206], [7.051, 2.984, 18.086], [8.787, 9.657, 18.851], [3.644, 2.566, 18.968], [1.274, 7.889, 23.084], [4.952, 0.924, 19.47], [6.198, 6.14, 21.274], [0.951, 9.638, 21.267], [0.392, 4.339, 17.293], [6.649, 5.908, 17.282], [1.894, 3.013, 18.114], [8.967, 4.393, 23.03], [8.757, 2.534, 18.992], [8.969, 7.889, 23.025], [7.675, 6.139, 22.657], [3.669, 2.646, 21.079], [8.922, 6.142, 21.068], [6.527, 4.39, 23.087], [2.419, 2.636, 22.663], [7.675, 9.639, 22.654], [5.086, 0.89, 21.562], [8.925, 9.641, 21.068], [2.421, 9.637, 22.66], [-0.456, 7.98, 19.248], [7.845, 5.961, 15.523], [2.5, 0.849, 19.346], [3.348, 6.326, 19.001], [2.421, 6.137, 22.663], [5.087, 7.891, 21.562], [3.667, 9.679, 18.945], [4.411, 4.475, 19.181], [9.883, 4.25, 19.325], [0.98, 8.158, 17.695], [2.714, 5.999, 15.776], [-0.244, 9.885, 17.404], [8.613, 4.829, 13.904], [-0.267, 7.987, 14.116], [2.598, 2.887, 14.784], [2.755, 0.642, 13.598], [2.987, 6.275, 12.251], [1.388, 7.795, 15.771], [8.899, 5.439, 11.685], [1.294, 1.272, 15.93], [5.969, 7.442, 15.249], [5.561, 4.127, 16.87], [1.585, 5.971, 17.917], [-0.348, 0.938, 19.448], [4.793, 6.167, 11.604], [0.064, -0.462, 14.571], [8.442, 6.2, 18.836], [2.112, 9.94, 15.129]]}, "run_times": ["melt and quench of 2 cells with the learned potential PET-MAD, 64 runs (162 atoms): 2,606 to 8,072 s each on 4 vCPUs (AMD EPYC, Intel Xeon).", "r²SCAN relaxation, 128 runs (162 atoms): 84 to 991 s each on 16 vCPUs (AMD EPYC, Intel Xeon).", "HSE06 single point, 4 runs (162 atoms): 425 to 813 s each on 16 vCPUs (AMD EPYC, Intel Xeon)."]}